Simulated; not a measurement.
{"formula": "Ba2IrCu", "space_group": "Amm2", "property": "optical response and colour of a metal", "method": {"name": "r²SCAN", "program": "dft", "known_error": "In our tests on 21 metals, its reflectance near 633 nm missed the measured one by 4 percentage points in the median, but by 19 to 28 in copper, TiN and AuAl₂, and in an earlier test by 38 in VN."}, "notes": ["The spectrum is that of independent particles, without local fields or spin–orbit coupling. The free electrons' damping isn't calculated, but taken as 0.1 eV. The transitions between bands are smeared by 0.1 eV, and their lifetimes, which would smooth peaks and dips, are left out.", "A reflectance is a flat surface's at normal incidence, and the colour is that of its mirror reflection in daylight. They and ε are means over polarisations. The film is free-standing and has that mean ε, and the sunlight is AM1.5G. The sphere is far smaller than the wavelength, and a value for a range is a mean over photon energy. The dip is the lowest clear local minimum from 390 to 750 nm, and its place is only rough.", "r²SCAN puts the filled d bands of Cu too high, so any transitions from them begin too low, in a true metal by some tenths of an eV.", "The lowest plasmon is taken as the first energy at which ε₁ rises through zero with an ε₂ under 2, or under 5 if that zero is sharp. The strongest peak of energy loss can lie far higher."], "caution": "The crystal's structure or ground state is in some doubt; see the notes after the results.", "values": {"unscreened_plasma_energy_of_free_electrons_eV": 1.67, "least_unscreened_plasma_energy_over_polarisations_eV": 1.13, "polarisation_of_plasmon_and_onset": "along a", "lowest_plasmon_eV": 7.66, "interband_onset_eV": null, "reflectance_percent": {"450 nm": 49, "550 nm": 44, "633 nm": 40, "650 nm": 40}, "permittivity_at_633_nm": {"ε1": 5.8, "ε2": 12}, "dip_in_reflectance": {"wavelength_nm": 650, "reflectance_percent": 40}, "interband_ε2": {"0.5 eV": 70, "0.75 eV": 32, "1 eV": 19, "1.25 eV": 15, "1.5 eV": 13, "2 eV": 12, "3 eV": 9.3, "5 eV": 5.1}, "colour_CIELAB": {"L*": 72, "a*": -2, "b*": -5, "C*": 5}, "sunlight_absorbed_by_an_opaque_piece_percent": 52, "daylight_through_a_10_nm_film_percent": 32, "width_of_hyperbolic_range_eV": 0.0, "absorption_of_a_small_sphere_in_water_um2_per_um3": {"400 to 700 nm": 16, "700 to 1350 nm": 6.8}, "mean_interband_ε2_from_800_to_2500_nm": 26}, "structure": {"cell": {"a": 4.663, "b": 4.725, "c": 10.772}, "sites": [["Ba", "2a", 0, 0, 0], ["Ba", "2b", 0.5, 0, 0.2904], ["Ir", "2a", 0, 0, 0.6793], ["Cu", "2b", 0.5, 0, 0.605]], "relaxed_in": "r²SCAN", "starting_structure": "a calculated one from the Alexandria database"}, "ground_state": {"method": "r²SCAN", "program": "dft", "energy_above_hull_meV_per_atom": 68, "magnetic_order": "none"}, "notes_on_the_results": {"notes": ["The free electrons' plasma energy is 1.67 eV (2.3 along a, 1.1 along b and 1.3 along c). The plasmon is given for light polarised along a, where the crystal conducts best. That polarisation's ε₁ first rises through zero at 0.17 eV, but with an ε₂ of 117 that is too damped to count as a plasmon. The lowest zero that is sharp, or has little loss, is the plasmon at 7.66 eV. By axis, the lowest plasmons are: 7.66 eV (a zero at 0.17 eV is too damped) along a, none under 8 eV (a zero at 0.10 eV is too damped) along b and none under 8 eV (a zero at 0.18 eV is too damped) along c.", "Up to 8 eV, the mean ε₂ of the transitions between bands has local peaks of 70 at 0.5 eV and 15 at 2.4 eV. For light polarised along a, the ε₂ of the transitions between bands is already over 1 at 0.3 eV, the lowest energy that is looked at, so no onset is given. A clear window, in which it stays under 1 just above the plasmon, is looked for only where the plasmon lies under 5 eV.", "At 633 nm, depending on the polarisation, it reflects 45% along a, 39% along b and 36% along c, a contrast of 10 points by the unrounded values.", "The absorption of a small sphere of it in water has no strong, clear peak between 0.5 and 5 eV, but rises to 93 μm² per μm³ by 5 eV. The sphere's plasmon needs ε₁ near −3.5 and a small ε₂.", "From 2.18 eV to 4.08 eV, ε₁ is negative for one polarisation and positive for another, and that is the widest of several such stretches. But to count as hyperbolic it has to be larger in size than ε₂ in both, and no such range is 0.05 eV wide. Within that stretch it comes nearest at 2.59 eV, where ε is −7.2 + 16i along a, 2.1 + 12i along b and 6.6 + 14i along c.", "The remaining notes are on the crystal's structure and ground state.", "Another structure of this formula, one from OQMD in space group R3m, lies 61 meV per atom below the crystal.", "Spin–orbit coupling takes the ground state's density of states at the Fermi level from 0.24 to 0.35 per eV per atom."]}, "run_times": {"this_property": ["r²SCAN single point with independent-particle optics (4 atoms, 504 k-points, 252-point k-mesh for the optics, 77 bands, k·p interpolation between the k-points): 1.7 min on 4 vCPUs (Intel Xeon)."]}}